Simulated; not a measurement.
{"formula": "Sr2YAlTe5", "space_group": "Cmc2_1", "property": "point defect", "of": {"defect": "Mg on Al's site"}, "method": {"name": "r²SCAN+rVV10 supercell at one k-point, searched from several starting structures in PBEsol, corrected for its size, and set against HSE06's band edges", "program": "VASP 6.6.1, with our DFT code for the band edges and the permittivity, and pydefect 0.10.1 for the correction", "known_error": "Twenty-four acceptors' levels were 0.26 eV from measured ones on average, and mostly too deep, and localised holes were up to 0.8 eV too deep; formation energies were 0.5 eV off for Schottky and Frenkel pairs, nearly all in halides, and a like calculation of neutral oxygen vacancies was 0.8 eV off."}, "notes": ["Charges from +1 to −1 were calculated, in a supercell of 54 atoms whose images lie 11.9 Å apart. There, at one mean-value k-point, away from Γ, VASP relaxed ten defect structures with PBEsol, and then, with r²SCAN+rVV10, the best at each charge that the defect held. A relaxation stops, often at its first step in the second functional, once it is predicted to gain under 4 meV more in the first or 8 meV in the second, and that gain is counted. One that runs out of steps may have up to 50 meV left. The size correction (after Kumagai and Oba) uses a static permittivity of 13.4 to 14.5 by axis.", "The remaining notes are on the crystal's structure and ground state.", "The gap in r²SCAN+rVV10 is typically 20 to 30% too narrow, by our tests.", "With spin–orbit coupling a gap in r²SCAN+rVV10 is usually too narrow, so it needn't be nearer the real one than the gap without."], "caution": "Some of these results are doubtful; see the notes after them.", "structure": {"cell": {"a": 4.361, "b": 19.802, "c": 13.788}, "sites": [["Sr", "4a", 0, 0.1196, 0], ["Sr", "4a", 0, 0.1237, 0.3566], ["Y", "4a", 0, 0.2044, 0.6563], ["Al", "4a", 0, 0.4393, 0.255], ["Te", "4a", 0, 0.0429, 0.6451], ["Te", "4a", 0, 0.2945, 0.0046], ["Te", "4a", 0, 0.3124, 0.3172], ["Te", "4a", 0, 0.3554, 0.6767], ["Te", "4a", 0, 0.5014, 0.4177]], "relaxed_in": "r²SCAN+rVV10", "starting_structure": "a calculated one from the Alexandria database"}, "values": {"host_band_gap_eV": 1.76, "stable_charges": [1, 0, -1], "transition_levels": [{"charges": "+1/0", "above_valence_band_eV": 0.17, "below_conduction_band_eV": 1.6}, {"charges": "0/-1", "above_valence_band_eV": 0.17, "below_conduction_band_eV": 1.59, "kind": "hole localised at the defect"}], "formation_energy_with_fermi_level_at_valence_band_top_eV": {"+1": 0.66, "0": 0.83, "-1": 1.0}, "formation_energy_with_fermi_level_in_mid_gap_eV": 0.12, "growth_for_these_energies": {"favours_the_defect": "most", "chemical_potentials_from_elements_at_0_K_eV": {"Mg": -1.97, "Al": -1.33}, "in_equilibrium_with": ["the phases into which the crystal would decompose, in its place", "solid SrTe from the Materials Project", "solid SrAl₂Te₄ (structure by analogy)", "solid MgTe from the Materials Project", "solid MgTe₂ from the Materials Project"]}, "unpaired_electrons": {"+1": 0, "0": 1, "-1": 0}, "capture_of_a_carrier": {"charge_before": 0, "captures": "electron", "zero_phonon_line_eV": 1.59, "relaxation_energy_eV": 0.62, "mean_phonon_energy_meV": 14, "huang_rhys_factor": 42.8, "classical_barrier_to_nonradiative_capture_eV": 0.38, "emission_peak_if_radiative_eV": 0.98, "emission_width_at_300_K_eV": 0.43}}, "ground_state": {"method": "r²SCAN+rVV10", "program": "our DFT code", "energy_above_hull_meV_per_atom": 9, "magnetic_order": "none"}, "notes_on_the_results": {"notes": ["Aligned by the mean electrostatic potential, HSE06's valence-band top lies 0.25 eV below r²SCAN+rVV10's, and its conduction-band bottom 0.10 eV above r²SCAN+rVV10's, whose gap is 1.41 eV with the supercell's settings. These values leave out spin–orbit coupling, which narrows the ground state's gap by 0.24 eV. Unless it is said below, a deep level stays put while those edges move, so its depth changes by that edge's shift.", "At the level (0/−1) the hole is localised on a pair of Te that were 4.11 Å apart. Its energy is taken from the orbital that it empties, in the distorted cell with that orbital filled, since r²SCAN would spread it out, and moves with the valence-band top from r²SCAN to HSE06.", "At a charge of −1, it has 4 Te at 2.69 to 2.85 Å, where Al had 4 Te at 2.56 to 2.68 Å. At a charge of +1, it has 4 Te at 2.73 to 2.85 Å, where Al had 4 Te at 2.56 to 2.68 Å (of which 1 Te is now 3.53 Å away), and lies 1.4 Å off the site, and two Te have formed a bond of 2.86 Å. At a charge of 0 the defect has the localised hole. It is shared by two Te, which close from 4.11 to 3.59 Å and hold 36% and 30% of its orbital.", "These energies put the crystal 9 meV per atom above its competing phases of other formulas, which is within the functional's error, so it is taken as level with them, which narrows the chemical potentials' range or fixes them.", "At a charge of 0 the defect can capture an electron from the conduction-band bottom, which frees 1.59 eV. The atoms then move, by 6.9 amu^½ Å in mass-weighted distance, and give 0.62 eV to phonons, so the emission peaks at 0.98 eV. Of that relaxation, 0.11 eV is the correction for the cell's size, mostly for the ions' polarisation beyond it. The motion and its forces are only those within the cell. By the forces that set off that motion, the phonons' mean energy is 14 meV, and so the Huang–Rhys factor is 43. That makes the band 0.22 eV wide at half its height in the cold, and 0.43 eV at 300 K. The two states' parabolas cross 0.38 eV up, which is the classical barrier to capture without light. Any error in HSE06's gap passes into these energies. Stiff modes rule the phonons' mean energy, so the Huang–Rhys factor is a lower bound. In our tests in GaN, this method's emission peaks were 0.15 to 0.9 eV too low.", "With the Fermi level less than 0.76 eV below the conduction-band bottom its energy is below zero, so it would form until it had pushed the Fermi level back.", "The charge 0 is stable by only 0.01 eV, which is within this method's error, so it may not be stable at all. This Mg has no valence electron left to give once the defect's charge is −1, so at +1 the further holes are on the host's atoms. Only the nearest neighbours are listed, so longer bonds may be left out."]}, "run_times": {"this_property": ["Our DFT code, r²SCAN single point, 2 runs (18 atoms): 27 s (20 k-points) and 69 s (80 k-points) on 4 vCPUs (AMD EPYC).", "Our DFT code, r²SCAN single point with band energies (18 atoms, 20 k-points, bands at 54 k-points): 29 s on 16 vCPUs (AMD EPYC).", "Our DFT code, r²SCAN single point with band energies, 3 runs (18 atoms): from 31 s (20 k-points, bands at 10 k-points) to 64 s (60 k-points, bands at 4 k-points) on 4 vCPUs, summing to 2.1 min.", "Our DFT code, HSE06 single point (18 atoms, 24 k-points): 4.6 min on 32 vCPUs (Intel Xeon).", "Our DFT code, r²SCAN DFPT Γ-point phonons, permittivity and Born charges with their ground state (18 atoms, 24 k-points, 162-point k-mesh for the density and further k-points of its own for the field's response): 4.7 min on 16 vCPUs (Intel Xeon).", "pydefect, finite-size charge corrections, 16 runs: 1 to 3 s each on 4 vCPUs (AMD EPYC), summing to 36 s.", "Its runs, timed or not, include those on the perfect crystal, and any on an element, but not those behind its hull of competing phases."]}}